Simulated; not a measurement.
{"formula": "C7H12N6", "space_group": "P-1", "property": "band gap", "method": {"name": "HSE06, without phonons or spin–orbit coupling, but for the values that name the coupling", "program": "dft", "known_error": ""}, "notes": ["HSE06's band edges were sought on its k-mesh, at points where the ground state's bands lie at or near their edges, and where its own levels pointed to a narrower gap. So a place that symmetry doesn't fix is usually taken from those bands, and is only rough.", "Coordinates of k are in the reciprocal axes of the conventional cell."], "structure": {"cell": {"a": 6.787, "b": 7.487, "c": 8.459, "alpha": 66.14, "beta": 86.87, "gamma": 87.77}, "sites": [["C", "2i", 0.0301, 0.2789, 0.3346], ["C", "2i", 0.0756, 0.2124, 0.5101], ["C", "2i", 0.1518, 0.6227, 0.7074], ["C", "2i", 0.1533, 0.2423, 0.2018], ["C", "2i", 0.2188, 0.6627, 0.4297], ["C", "2i", 0.2575, 0.0971, 0.5854], ["C", "2i", 0.3737, 0.2422, 0.1994], ["H", "2i", 0.0932, 0.1833, 0.8634], ["H", "2i", 0.1963, 0.5683, 0.8404], ["H", "2i", 0.2041, 0.64, 0.1138], ["H", "2i", 0.2234, 1.0018, 0.7203], ["H", "2i", 0.2691, 0.855, 0.0931], ["H", "2i", 0.3124, 0.009, 0.5163], ["H", "2i", 0.3102, 0.2213, 0.9363], ["H", "2i", 0.3756, 0.1947, 0.5816], ["H", "2i", 0.4337, 0.3414, 0.0726], ["H", "2i", 0.4299, 0.2856, 0.2958], ["H", "2i", 0.4351, 0.0978, 0.2179], ["H", "2i", 0.4775, 0.5616, 0.3513], ["N", "2i", 0.0475, 0.7559, 0.3747], ["N", "2i", 0.0613, 0.2096, 0.0865], ["N", "2i", 0.1727, 0.1631, 0.9683], ["N", "2i", 0.2771, 0.5925, 0.5946], ["N", "2i", 0.3169, 0.7124, 0.1353], ["N", "2i", 0.3489, 0.6398, 0.3125]], "relaxed_in": "r²SCAN+rVV10", "starting_structure": "a measured one from the Crystallography Open Database"}, "values": {"band_gap_eV": 3.51, "gap_type": "indirect", "valence_top_at": "zone-boundary point k = (0, 0.5, 0)", "conduction_bottom_at": "Γ", "least_direct_gap_eV": 3.57, "least_direct_gap_at": "near k = (0.12, −0.24, 0.09)", "band_gap_with_spin_orbit_eV": 3.51}, "ground_state": {"method": "r²SCAN+rVV10", "program": "dft", "energy_above_hull_meV_per_atom": 202, "band_gap_eV": 2.64, "magnetic_order": "none"}, "notes_on_the_results": {"notes": ["Spin–orbit coupling doesn't change the gap in r²SCAN on this structure, and so is taken not to change HSE06's.", "The remaining notes are on the crystal's structure and ground state.", "Its volume ends 8% smaller than in the measured structure from which it began. The calculation leaves out thermal and zero-point expansion."]}, "run_times": {"this_property": ["HSE06 single point with band energies (50 atoms, 30 k-points, bands at 7 k-points): 29 s on 16 vCPUs (AMD EPYC).", "r²SCAN single point, 2 runs (50 atoms): 7 s (30 k-points) and 16 s (120 k-points) on 16 vCPUs (AMD EPYC).", "r²SCAN single point with band energies, 3 runs (50 atoms, 30 k-points): from 9 s (bands at 30 k-points) to 17 s (bands at 105 k-points) on 16 vCPUs (AMD EPYC), summing to 35 s.", "r²SCAN+SOC single point with band energies (50 atoms, 30 k-points, with a search for the band edges over many further k-points): 19 s on 16 vCPUs (AMD EPYC).", "Together these used 28 vCPU-minutes.", "Of these, the runs added for a study of the band edges with spin–orbit coupling (methods run: r²SCAN, r²SCAN+SOC) used 21 vCPU-minutes.", "A calculation may also rest on runs that weren't added for it."]}}